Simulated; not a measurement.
{"formula": "NaLi2AsSe4", "space_group": "I-42m", "property": "refractive index and optical absorption", "method": {"name": "r²SCAN+rVV10 by independent particles, moved to HSE06's gap, without excitons, local fields, phonons or spin–orbit coupling", "program": "dft", "known_error": "In our tests on 54 crystals with direct gaps over 1.2 eV, it missed the refractive index measured below the gap by 3% on average, while Abbe numbers were about a quarter too high, and absorption near the edge was often only half the measured."}, "notes": ["Local fields, which are strong in a molecule or a molecular ion, would lower the index most along its bonds, and can halve the birefringence.", "The onsets share the error of HSE06's gap. In our tests on 150 semiconductors to which it gave 1 to 4 eV, HSE06 missed the measured gap by 0.3 eV on average, and was up to about 1 eV too narrow in ionic ones.", "Coordinates of k are in the reciprocal axes of the conventional cell.", "The remaining notes are on the crystal's structure and ground state.", "The gap in r²SCAN+rVV10 is typically 20 to 30% too narrow, by our tests."], "caution": "Some of these results are doubtful; see the notes after them.", "values": {"refractive_index_at_long_wavelengths": 2.36, "electronic_permittivity": 5.56, "refractive_index_at_589_nm": 2.57, "refractive_index_at_589_nm_by_polarisation": {"across c": 2.61, "along c": 2.48}, "birefringence_at_long_wavelengths": 0.095, "birefringence_at_589_nm": 0.128, "abbe_number": null, "onset_of_direct_absorption_at_1_per_μm_eV": 2.6, "onset_above_band_gap_eV": 0.84, "onset_of_direct_absorption_at_10_per_μm_eV": 3.01, "direct_absorption_at_589_nm_per_μm": 0.08, "efficiency_of_an_ideal_solar_cell_0.5_μm_thick_by_direct_absorption_percent": 9.0}, "structure": {"cell": {"a": 6.686, "c": 8.504}, "sites": [["Na", "2a", 0, 0, 0], ["Li", "4d", 0, 0.5, 0.25], ["As", "2b", 0, 0, 0.5], ["Se", "8i", 0.2039, 0.2039, 0.3472]], "relaxed_in": "r²SCAN+rVV10", "starting_structure": "a calculated one from the Alexandria database"}, "ground_state": {"method": "r²SCAN+rVV10", "program": "dft", "energy_above_hull_meV_per_atom": 9, "magnetic_order": "none"}, "notes_on_the_results": {"notes": ["Every transition is moved up by 0.63 eV, which makes the least direct gap 1.76 eV, as in HSE06. That is also its band gap.", "The transition across r²SCAN+rVV10's least direct gap, at the zone-boundary point k = (0, 0, 1), is forbidden or nearly so: its Kane energy 2|p|²/m is under 0.01 eV. The first transition at that point whose mean Kane energy is 1 eV or more lies 2.50 eV higher.", "Direct absorption that is under 1 per μm, but can still matter in a thick piece, begins at the least direct gap of 1.76 eV.", "The polarisations' onsets lie close together: their spread, from where one reaches 1 per μm to where all do, is 0.02 eV.", "Up to 9 eV, the mean ε₂, smoothed by 0.1 eV, has 5 peaks, of which the lowest in energy and the most prominent are 6.7 at 3.7 eV, 8.2 at 5.3 eV, 6.8 at 6.5 eV and 6.8 at 8.6 eV.", "Light of 589 nm lies above the direct gap, so the index there is the real part of a complex one, which we haven't tested and which can change fast with the wavelength. The mean index rises by 0.2190 from 656 to 486 nm, for an Abbe number of 7.2, which doesn't count, since the crystal absorbs at or near those wavelengths.", "Sunlight (AM1.5G) offers 20.7 mA/cm² above the band gap of 1.76 eV, of which a film 500 nm thick on a mirror, with no reflection at its front, absorbs 6.8. With only the radiative loss of a perfect absorber with that gap, a film's efficiency would be 9.0%."]}, "run_times": {"this_property": ["HSE06 single point with band energies (8 atoms, 5×5×5 k-mesh, bands at 4 k-points): 29 s on 16 vCPUs (Intel Xeon).", "r²SCAN+rVV10 single point with independent-particle optics (8 atoms, 5×5×5 k-mesh, 83 bands, k·p interpolation between the k-points): 38 s on 4 vCPUs (Intel Xeon).", "r²SCAN+rVV10 single point with independent-particle optics (8 atoms, 5×5×5 k-mesh, 1 k-point for the optics, 13 empty bands): 18 s on 4 vCPUs (Intel Xeon).", "Together these used 11 vCPU-minutes."]}}